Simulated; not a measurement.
{"formula": "Ba2CuMn2F14", "space_group": "C2/c", "property": "band gap", "method": {"name": "HSE06, without phonons or spin–orbit coupling", "program": "dft", "known_error": "In our tests on 44 magnetic insulators of 3d metals, HSE06 missed the measured gap, mostly an edge of absorption, by 0.7 eV on average, and was usually too wide."}, "notes": ["The least direct gap is taken within one spin.", "Excitations within a partly filled d shell can absorb light far below this gap.", "Coordinates of k are in the reciprocal axes of the conventional cell.", "The remaining notes are on the crystal's structure and ground state.", "r²SCAN+U can choose the wrong magnetic order, or give one to a crystal that really has none."], "caution": "The crystal's structure or ground state is in some doubt; see the notes after the results.", "structure": {"cell": {"a": 13.989, "b": 5.179, "c": 14.956, "beta": 89.29}, "sites": [["Ba", "8f", 0.1701, 0.4441, 0.1267], ["Cu", "4a", 0, 0, 0], ["Mn", "8f", 0.1304, 0.4905, 0.3783], ["F", "8f", 0.0125, 0.4429, 0.8428], ["F", "8f", 0.0609, 0.0482, 0.1055], ["F", "8f", 0.0836, 0.3182, 0.4774], ["F", "8f", 0.1409, 0.2103, 0.31], ["F", "8f", 0.1326, 0.2186, 0.9486], ["F", "8f", 0.1835, 0.3222, 0.7879], ["F", "8f", 0.2502, 0.43, 0.4205]], "relaxed_in": "r²SCAN+U (U = 1.7 eV on Mn)", "starting_structure": "a calculated one from the Materials Project"}, "values": {"band_gap_eV": 3.83, "gap_type": "indirect, but nearly direct", "valence_top_at": "zone-boundary point k = (1, 0, 0)", "conduction_bottom_at": "zone-boundary point k = (0.5, 0.5, 0)", "least_direct_gap_eV": 3.85, "least_direct_gap_at": "zone-boundary point k = (0.5, 0.5, 0)", "sizes_of_the_largest_moments_within_atomic_spheres_μB": {"Mn": 2.49, "Cu": 0.79}}, "ground_state": {"method": "r²SCAN+U", "program": "dft", "energy_above_hull_meV_per_atom": 57, "band_gap_eV": 1.4, "magnetic_order": "ferrimagnetic", "kind_of_order_is_decided_in_this_method": false}, "notes_on_the_results": {"notes": ["Both edges belong to the majority spin.", "The remaining notes are on the crystal's structure and ground state.", "The magnetic order is undecided, since the lowest states are too close to rank with confidence."]}, "run_times": {"this_property": ["HSE06 single point with band energies (38 atoms, 12 k-points, bands at 3 k-points, spin-polarised): 86 s on 16 vCPUs (AMD EPYC)."]}}